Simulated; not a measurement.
{"material": "amorphous SiO₂/largely crystalline HfO₂ with an oxide layer of Rb", "family": "dipole layers between amorphous silica and largely crystalline hafnia", "design": {"dopant": "Rb", "codopant": null, "share": 50}, "added_cations_1e14_per_cm2": {"Rb": 7.26}, "method": "Learned potentials made this structure. NEP89 quenched the two films, and PET-MAD relaxed them, and then, with every mass set to 25 u, melted the middle of the stack at 5000 K, held it at 3200 K for 4.5 ps, cooled it to 1400 K in 9 ps and then to 100 K, and relaxed it. r²SCAN at 500 eV (PAW, Γ point, dipole correction) then relaxed it for up to 12 steps, towards 0.12 eV/Å. Atoms tagged 0 stayed where the potentials put them, and those tagged 2 moved as one body. The undoped stacks' and crystalline oxides' values were calculated beforehand in the DFT code, with the same PAW files. A threshold shift is the vacuum step of a blank, which is the same stack with a layer of HfO₂, less this stack's.", "check_against_measurements": "This method missed its check: for six elements, differences between mean shifts were 0.32 V off, where 0.25 was allowed and predicting no change gives 0.44. That supports a large change's direction, and not its size. The other quantities are unchecked. No measured shift was compared for Rb.", "limits": "There is no silicon channel, gate metal or fixed charge, and the layer was put at the interface by hand. The potentials have no explicit long-range electrostatics. PET-MAD's energies favour large dipoles more than r²SCAN's do, so it probably exaggerates differences between layers. The slab's free faces can set its gap. The melt's height is fixed by an assumed volume for each oxide, which the added thickness mostly repeats.", "note": "This is one small glass. Its step scatters from glass to glass by 0.6 to 1.2 V, depending on the layer, so only the mean of many is a prediction. A state's shares are as the DFT code divides it among the atoms, and another division would give other shares.", "zero_of_the_shifts": "The blank only adds HfO₂ to HfO₂, which should shift nothing, yet its vacuum step lies 0.26 ± 0.05 V from that of the stack with no layer, for an unknown cause. So the zero of these shifts is unsure by about that much, and those from the blank were mostly more negative than the measured ones.", "threshold_shift_of_all_cells_V": {"mean": -2.166, "standard_error": 0.126, "cells": 112, "mean_from_the_stack_with_no_layer": -1.906}, "r2SCAN": {"vacuum_step_hafnia_less_silica_eV": 0.87, "slab_gap_eV": 2.64, "highest_filled_state_shares": {"O": 0.92, "Si": 0.0, "Hf": 0.05, "Rb": 0.04}, "lowest_empty_state_shares": {"O": 0.66, "Si": 0.28, "Hf": 0.0, "Rb": 0.06}, "threshold_shift_V": -1.417, "largest_force_left_eV_per_angstrom": 0.413, "dopants": {"Rb": {"effective_coordination_number": 4.81, "oxygen_bond_angstrom": 2.864, "share_of_its_oxygens_on_Si": 0.4, "share_of_its_oxygens_on_Hf": 0.6}}, "Si_O_Si_bridges": 47, "oxygens_on_one_Si": 2, "O_O_bonds": 0}, "structure_from_the_learned_potentials": {"cell_angstrom": [10.5, 10.5, 29.0], "elements": "O O Si Si O O O O O Si O O O Si Si Si O O Si O Si O O Si O Si O Si O O O O O O O Si Si O Si O Si Si Si O O O Si Si O Si O O O O Si O O Si O O O O O O Si O O O O O Si O Hf O O O O Hf Hf Hf O O O O O Hf O Hf O Hf O O O O Hf Hf O O Hf O O O Hf Hf Hf O O O O Hf O O Hf O O Hf Hf O O O O O O O O Hf O Hf O O O O Hf O O O Hf Hf O Hf O O Hf O Rb O O Rb Rb Rb Rb Rb Rb O O Rb", "tags": "010111000101001111101011001110110110000000100001010000011011101101010011221212221111212121112222121211121222112221121122122111121112122122211212111111111111", "positions_angstrom": [[4.548, 9.423, 6.088], [9.782, 3.6, 9.184], [1.286, 8.733, 8.697], [10.396, 3.898, 10.643], [2.638, 2.519, 12.434], [2.443, 1.005, 10.266], [8.358, 1.677, 8.258], [8.595, 7.397, 7.551], [8.01, 4.345, 7.363], [4.37, 7.29, 9.815], [7.079, 8.586, 5.598], [0.394, 2.447, 11.281], [4.397, 6.359, 8.475], [4.321, 5.8, 6.978], [5.646, 10.062, 10.65], [1.689, 1.451, 11.637], [8.892, 8.54, 9.814], [5.73, 5.57, 13.461], [8.319, 5.628, 11.155], [0.946, 1.65, 8.24], [9.374, 7.286, 8.919], [2.76, 8.645, 8.009], [6.21, 0.852, 9.662], [3.124, 3.779, 11.497], [8.089, 6.135, 5.372], [7.242, 4.876, 6.018], [8.279, 7.058, 11.967], [2.406, 2.056, 9.057], [4.787, 0.098, 11.836], [6.336, 0.711, 5.116], [5.006, 8.792, 9.747], [2.787, 7.183, 10.26], [6.229, 2.314, 7.155], [5.106, 6.577, 11.051], [2.606, 5.233, 12.132], [0.662, 1.818, 6.629], [0.393, 9.435, 6.022], [3.767, 2.085, 8.09], [6.037, 2.273, 5.558], [2.039, 2.406, 6.053], [8.977, 3.139, 7.827], [6.831, 1.205, 8.156], [0.708, 9.183, 11.695], [0.237, 0.528, 5.723], [6.647, 10.227, 7.535], [4.456, 2.57, 5.417], [3.451, 2.866, 6.672], [8.388, 8.595, 11.337], [1.895, 8.942, 5.58], [1.801, 6.355, 11.231], [9.952, 2.892, 6.544], [6.951, 3.549, 5.046], [3.434, 4.455, 6.954], [9.718, 8.455, 5.429], [8.378, 7.651, 5.964], [2.562, 3.478, 9.951], [0.77, 5.297, 10.553], [3.227, 8.516, 6.435], [7.064, 9.469, 11.381], [9.302, 4.451, 11.751], [1.336, 0.041, 12.418], [3.613, 6.975, 6.108], [1.169, 7.629, 12.133], [6.943, 4.838, 11.185], [6.135, 9.835, 6.037], [8.787, 5.982, 9.662], [0.512, 7.299, 8.873], [9.641, 9.287, 12.145], [0.296, 9.447, 7.635], [5.799, 5.492, 6.412], [5.562, 5.3, 11.938], [1.086, 9.399, 10.15], [1.47, 0.129, 22.424], [5.305, 8.883, 21.945], [1.133, 8.895, 18.26], [0.102, 0.132, 23.897], [1.191, 7.131, 20.203], [9.307, 1.878, 23.525], [1.469, 7.129, 22.423], [9.307, 8.877, 23.527], [9.314, 3.432, 19.384], [8.999, 5.616, 18.147], [3.677, 9.08, 18.544], [9.238, 0.333, 19.484], [5.35, 7.132, 23.903], [7.815, 7.118, 18.79], [8.162, 0.128, 23.953], [5.057, 5.37, 19.804], [2.582, 1.879, 22.141], [10.393, 5.369, 19.739], [4.043, 3.576, 19.88], [6.813, 1.9, 18.303], [0.103, 7.131, 23.898], [8.162, 3.629, 23.951], [4.054, 8.877, 23.528], [6.719, 7.129, 22.429], [3.707, 5.461, 18.305], [0.055, 5.384, 21.94], [2.375, 0.128, 18.11], [7.83, 1.879, 22.141], [3.941, 1.346, 18.598], [8.274, 0.164, 16.374], [7.727, 3.856, 18.156], [1.47, 3.629, 22.424], [5.166, 8.756, 19.811], [8.161, 7.128, 23.954], [5.35, 0.13, 23.902], [7.831, 5.38, 22.14], [2.343, 0.137, 16.228], [5.396, 1.989, 19.795], [7.833, 8.878, 22.141], [5.351, 3.63, 23.903], [4.054, 5.378, 23.529], [2.556, 7.253, 16.436], [1.204, 1.93, 18.27], [4.055, 1.877, 23.53], [7.733, 10.42, 18.134], [6.49, 7.124, 20.336], [0.055, 8.883, 21.941], [5.304, 5.383, 21.946], [1.208, 5.328, 18.249], [0.102, 3.63, 23.896], [2.909, 3.63, 23.951], [9.199, 7.107, 20.227], [1.193, 3.666, 20.326], [0.032, 1.874, 19.861], [6.546, 3.715, 20.262], [6.719, 0.128, 22.43], [6.187, 0.087, 20.258], [2.895, 3.492, 16.552], [8.018, 3.673, 16.297], [2.91, 0.128, 23.952], [2.535, 7.203, 18.375], [0.055, 1.884, 21.939], [2.583, 8.879, 22.137], [1.225, 0.101, 20.298], [9.306, 5.378, 23.526], [6.718, 3.629, 22.429], [5.303, 1.884, 21.945], [2.553, 3.702, 18.409], [6.468, 8.724, 18.236], [2.909, 7.128, 23.951], [10.378, 8.874, 19.782], [2.582, 5.379, 22.139], [3.548, 9.012, 14.375], [6.438, 5.504, 18.237], [3.997, 7.118, 20.067], [0.031, 8.945, 15.853], [1.201, 5.219, 15.445], [4.684, 5.497, 15.91], [10.248, 1.974, 15.882], [6.952, 2.063, 12.236], [7.937, 5.951, 14.959], [8.992, 8.658, 18.215], [4.71, 3.924, 11.548], [4.804, 1.71, 15.941]]}, "structure_after_r2SCAN": {"cell_angstrom": [10.5, 10.5, 29.0], "elements": "O O Si Si O O O O O Si O O O Si Si Si O O Si O Si O O Si O Si O Si O O O O O O O Si Si O Si O Si Si Si O O O Si Si O Si O O O O Si O O Si O O O O O O Si O O O O O Si O Hf O O O O Hf Hf Hf O O O O O Hf O Hf O Hf O O O O Hf Hf O O Hf O O O Hf Hf Hf O O O O Hf O O Hf O O Hf Hf O O O O O O O O Hf O Hf O O O O Hf O O O Hf Hf O Hf O O Hf O Rb O O Rb Rb Rb Rb Rb Rb O O Rb", "tags": "010111000101001111101011001110110110000000100001010000011011101101010011221212221111212121112222121211121222112221121122122111121112122122211212111111111111", "positions_angstrom": [[4.548, 9.423, 6.088], [9.803, 3.583, 9.17], [1.286, 8.733, 8.697], [10.394, 3.876, 10.646], [2.706, 2.541, 12.34], [2.45, 1.002, 10.254], [8.358, 1.677, 8.258], [8.595, 7.397, 7.551], [8.01, 4.345, 7.363], [4.381, 7.303, 9.826], [7.079, 8.586, 5.598], [0.39, 2.437, 11.326], [4.397, 6.359, 8.475], [4.321, 5.8, 6.978], [5.663, 10.11, 10.68], [1.703, 1.45, 11.636], [8.874, 8.549, 9.79], [5.571, 5.08, 13.249], [8.312, 5.594, 11.1], [0.946, 1.65, 8.24], [9.379, 7.291, 8.92], [2.76, 8.645, 8.009], [6.208, 0.847, 9.643], [3.092, 3.782, 11.331], [8.089, 6.135, 5.372], [7.242, 4.876, 6.018], [8.247, 7.032, 11.91], [2.387, 2.038, 9.039], [4.783, 0.141, 11.851], [6.336, 0.711, 5.116], [5.01, 8.805, 9.779], [2.788, 7.186, 10.224], [6.229, 2.314, 7.155], [5.115, 6.573, 11.061], [2.659, 5.217, 12.034], [0.662, 1.818, 6.629], [0.393, 9.435, 6.022], [3.767, 2.085, 8.09], [6.037, 2.273, 5.558], [2.039, 2.406, 6.053], [8.977, 3.139, 7.827], [6.831, 1.205, 8.156], [0.73, 9.168, 11.688], [0.237, 0.528, 5.723], [6.647, 10.227, 7.535], [4.456, 2.57, 5.417], [3.451, 2.866, 6.672], [8.374, 8.588, 11.316], [1.895, 8.942, 5.58], [1.808, 6.348, 11.195], [9.952, 2.892, 6.544], [6.951, 3.549, 5.046], [3.434, 4.455, 6.954], [9.718, 8.455, 5.429], [8.378, 7.651, 5.964], [2.371, 3.48, 9.853], [0.738, 5.301, 10.576], [3.227, 8.516, 6.435], [7.052, 9.451, 11.408], [9.27, 4.42, 11.726], [1.33, 0.042, 12.397], [3.613, 6.975, 6.108], [1.167, 7.607, 12.086], [6.938, 4.823, 10.961], [6.135, 9.835, 6.037], [8.83, 5.972, 9.631], [0.512, 7.299, 8.873], [9.651, 9.24, 12.12], [0.296, 9.447, 7.635], [5.799, 5.492, 6.412], [5.524, 5.128, 11.7], [1.087, 9.405, 10.138], [0.948, 1.228, 21.608], [4.783, 9.982, 21.128], [0.641, 9.984, 17.504], [-0.421, 1.232, 23.08], [0.67, 8.255, 19.425], [8.785, 2.977, 22.708], [0.947, 8.228, 21.606], [8.785, 9.976, 22.71], [8.765, 4.586, 18.753], [8.542, 6.719, 17.334], [3.197, 10.249, 17.755], [8.689, 1.446, 18.665], [4.828, 8.231, 23.086], [7.321, 8.205, 17.962], [7.64, 1.227, 23.136], [4.588, 6.451, 18.944], [2.06, 2.978, 21.324], [9.866, 6.49, 18.992], [3.53, 4.708, 19.113], [6.27, 2.996, 17.47], [-0.42, 8.23, 23.081], [7.639, 4.728, 23.135], [3.532, 9.976, 22.711], [6.196, 8.228, 21.612], [3.246, 6.511, 17.428], [-0.468, 6.484, 21.123], [1.831, 1.26, 17.405], [7.308, 2.978, 21.324], [3.354, 2.583, 17.769], [7.661, 1.221, 15.512], [7.305, 4.881, 17.392], [0.947, 4.728, 21.607], [4.671, 9.842, 18.999], [7.639, 8.227, 23.137], [4.828, 1.23, 23.085], [7.308, 6.479, 21.323], [1.791, 1.302, 15.512], [4.863, 3.106, 18.984], [7.31, 9.977, 21.324], [4.828, 4.73, 23.087], [3.532, 6.477, 22.713], [1.987, 8.361, 15.717], [0.635, 3.04, 17.489], [3.533, 2.976, 22.713], [7.189, 11.516, 17.315], [5.981, 8.202, 19.488], [-0.467, 9.982, 21.124], [4.782, 6.482, 21.129], [0.737, 6.482, 17.548], [-0.421, 4.729, 23.079], [2.387, 4.729, 23.135], [8.675, 8.219, 19.419], [0.699, 4.755, 19.495], [-0.535, 2.982, 19.07], [6.027, 4.807, 19.428], [6.197, 1.227, 21.613], [5.66, 1.187, 19.405], [2.022, 4.671, 15.717], [7.946, 4.558, 15.65], [2.388, 1.227, 23.135], [2.019, 8.27, 17.651], [-0.468, 2.983, 21.122], [2.061, 9.978, 21.32], [0.695, 1.218, 19.477], [8.784, 6.478, 22.709], [6.196, 4.728, 21.612], [4.781, 2.983, 21.129], [2.011, 4.799, 17.652], [5.94, 9.805, 17.376], [2.387, 8.228, 23.134], [9.851, 9.988, 18.988], [2.06, 6.478, 21.322], [3.758, 10.121, 14.652], [5.993, 6.553, 17.331], [3.496, 8.198, 19.203], [-0.402, 10.06, 15.092], [0.072, 6.504, 15.043], [3.705, 6.512, 14.842], [10.248, 3.086, 14.908], [6.942, 2.25, 13.116], [7.075, 6.885, 14.572], [8.471, 9.776, 17.406], [4.642, 3.903, 11.039], [3.999, 3.084, 15.046]]}, "run_times": ["melt and quench of 2 cells with the learned potential PET-MAD, 64 runs (156 atoms): 2,021 to 5,232 s each on 4 vCPUs (AMD EPYC, Intel Xeon).", "r²SCAN relaxation, 121 runs (156 atoms): 140 to 1,164 s each on 16 vCPUs (AMD EPYC, Intel Xeon).", "HSE06 single point, 4 runs (156 atoms): 389 to 1,005 s each on 16 vCPUs (AMD EPYC, Intel Xeon)."]}